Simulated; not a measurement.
{"step": "Ti(N(CH3)2)3(Cp)* + H* → Ti(N(CH3)2)2(Cp)* + HN(CH3)2*", "abbreviations": {"Cp": "cyclopentadienyl, C5H5"}, "face": "C49-TiSi₂(021)", "about": "Part of a network of reactions for the thermal atomic layer deposition of TiSi2 on itself. The slab was cut from the crystal at rev-vdW-DF2's lattice (a = 3.537, b = 13.585, c = 3.572 Å), and is 8.6 Å thick, with its lowest 56% of atoms held and Si outermost. In rev-vdW-DF2 it had the lowest surface energy, by only 0.1%, of 34 endings of 9 low-index faces that aren't polar, each in its smallest cell, at chemical potentials midway between those of the film's equilibria with its two neighbouring solids. In rev-vdW-DF2's tests of this slab with Cl, CO and an adatom, a finer k-mesh than the energies' moved an energy of adsorption by up to 0.010 eV (0.7%), a wider cell (where the site was the same) by 0.01 eV (0.8%), and more held layers by 0.04 eV (3.3%), where the percentages are of those energies' mean size. By rev-vdW-DF2's static energies this ending would take up more Si even at the film's Si-poor limit, so a lone fragment here binds to a face that would probably be partly covered. The solid TiSi2 of a cycle's reactions is the usual form, against which this one's static energy is -0.015 eV an atom in rev-vdW-DF2. The film is taken to be this form of the crystal, though it may grow in another, or be amorphous.", "method": "Plane-wave PAW DFT in our DFT code. rev-vdW-DF2 made the structures and vibrations, from starts that learned potentials proposed, and r²SCAN+rVV10, optB88-vdW and RPBE are single points on those structures. optB88-vdW is close kin to rev-vdW-DF2, so their agreement shows little, and RPBE has no dispersion, so it binds large fragments too weakly. A star marks what is adsorbed. Each fragment is alone in its cell on a clean face, where a film that grows is crowded and rough. Energies are electronic, with no zero-point energy unless they say so. The slab is Ti42Si84, with its lowest 70 atoms held, in a cell of 1.90 nm² by 30 Å, with a dipole correction. Its k-mesh is 2×2 shifted for structures and 2×2 shifted for energies, which are extrapolated from a Gaussian smearing of 0.2 eV. Each energy had a search for lower electronic states. rev-vdW-DF2's also tested for a magnet, and the other methods have spin only where it found one. Wavenumbers are with the slab held still, so by the reduced mass the stretch of a bond to one of its atoms is too low, by up to about half where that atom is much the lighter. Reactants and products are each at their lowest found, and apart, from runs that aren't among those timed here. For a metal complex that any cycle doses, a whole silane, H2, O2, O3 and N2O, that is only among the forms in which it lands from the gas. Atoms count as bonded within 1.22 times the sum of their covalent radii plus 0.1 Å, and hollows of different stacking aren't told apart.", "search": "The learned potential PET-MAD began 36 scans and 80 guesses with the bonds half made, and refined the lowest. Another learned potential climbed from 32 copies of the lowest tops. DFT tried 1 of the lowest paths, and a lower one may exist. Moves between sites and conformers are taken to be faster than the step. One calculator jumped between all these structures, which is the likely cause of any warning on its trajectory's energy.", "known_errors": ["Against 15 barriers of small molecules on Ru, Rh, Ir and NiAl, derived from measurements (three are those of functionals that match molecular beams, one of them RPBE), the mean absolute error was 0.41 eV (46% of the mean size) in rev-vdW-DF2, 0.50 (55%) in r²SCAN+rVV10, 0.35 (39%) in optB88-vdW and 0.16 (18%) in RPBE. On average rev-vdW-DF2 put the 7 from the gas 0.56 eV (77%) too low, the 5 splittings on the surface 0.29 eV (31%) too low and the 3 recombinations 0.28 eV (22%) too high. In rev-vdW-DF2, 29 differences between them of over 0.2 eV (0.87 on average) were 58% off, and 86% had the right sign. So rev-vdW-DF2 missed our pass mark (0.2 eV and 25%, with differences under 50% off and 85% right in sign). RPBE met it. Trends between faces are barely tested. No measured case had a halogen, a precursor or a large ligand, or was on Mo or a silicide.", "In all 26 whole reactions that were checked against tabulated enthalpies (of metal halides, carbonyls and RuO₄), all four methods put the way from the gaseous precursor to the film too far uphill, by a mean 1.6 to 1.9 eV a molecule (47% to 57% of the mean size). Their spread doesn't show this error, and how it's shared among the steps is unknown.", "A random 162 steps were searched again on PET-MAD alone, about three times as hard and from another seed. In rev-vdW-DF2 its top was over 0.1 eV lower (about 14% of a typical barrier) in 24, and that much higher in 11. Only 10 of the lower ones were converged saddles that lead to the products, and those were at most 0.5 eV lower.", "As a test of the program alone, VASP made r²SCAN+rVV10 single points on the same structures for 1099 steps of smaller fragments without spin. Its barriers differed from our DFT code's by a mean 0.004 eV (0.6% of their mean size), and by at most 0.03."], "outcome": "The top is a saddle that was converged on DFT's forces, with a negative curvature along its mode. DFT relaxations from its two sides gave the structures before and after it. Those could stop at 0.05 eV/Å, so either may be a shelf and no true minimum. It's the highest point of a path of several stages, not all of which DFT followed.", "top_above_the_reactants_eV": {"r²SCAN+rVV10": 1.34, "optB88-vdW": 1.3, "RPBE": 1.36}, "reaction_energy_eV": {"rev-vdW-DF2": -1.05, "r²SCAN+rVV10": -1.14, "optB88-vdW": -0.86, "RPBE": -0.47, "range": "0.67 eV, 76% of their mean size (0.28 eV without RPBE)", "signs": "agree"}, "rates": {"about": "By transition-state theory, at kT/h over the highest in free energy of the top and the two sides, with no tunnelling, diffusion or count of equivalent paths. Where two fragments meet, a constant is per site, and is to be multiplied by both coverages. The adsorbate's atoms vibrate harmonically on a rigid slab, with imaginary modes and those under 50 cm⁻¹ raised to that, which understates the entropy of what is loosely bound.", "°C": [200, 300, 400], "forward": {"rev-vdW-DF2_zero_point_change_to_the_top_eV": -0.05, "rev-vdW-DF2_prefactor_over_the_top_at_300_°C_per_s": "2.4e+12", "log10_rate_constant_per_s": {"rev-vdW-DF2": [-0.7, 1.6, 3.3], "r²SCAN+rVV10": [-1.4, 1.0, 2.8], "optB88-vdW": [-1.0, 1.4, 3.1], "RPBE": [-1.7, 0.8, 2.6], "range": [1.0, 0.8, 0.7], "range_without_RPBE": [0.7, 0.6, 0.5]}}, "backward": {"rev-vdW-DF2_zero_point_change_to_the_top_eV": -0.25, "rev-vdW-DF2_prefactor_over_the_top_at_300_°C_per_s": "5.1e+12", "log10_rate_constant_per_s": {"rev-vdW-DF2": [-9.4, -5.5, -2.7], "r²SCAN+rVV10": [-11.1, -6.9, -3.9], "optB88-vdW": [-7.7, -4.1, -1.5], "RPBE": [-4.3, -1.3, 0.9], "range": [6.8, 5.6, 4.8], "range_without_RPBE": [3.4, 2.8, 2.4]}}}, "in_rev-vdW-DF2": {"apart": {"Ti(N(CH3)2)3(Cp)*": "N to 1 Si", "H*": "H to 1 Si", "Ti(N(CH3)2)2(Cp)*": "Ti to 4 Si and 1 Ti; N to 1 Si (×2)", "HN(CH3)2*": "N to 1 Si"}, "along_the_path": {"before": {"eV_against_the_top_on_the_structures_mesh": -1.18, "parting_Ti1–N6_Å": 1.9, "forming_N6–H39_Å": 4.14, "bonded": "N to 1 Si; H to 1 Si"}, "top": {"eV_against_the_top_on_the_structures_mesh": 0.0, "parting_Ti1–N6_Å": 2.07, "forming_N6–H39_Å": 1.48, "bonded": "N to 1 Si; H to 1 Si"}, "after": {"eV_against_the_top_on_the_structures_mesh": -0.72, "parting_Ti1–N6_Å": 2.25, "forming_N6–H39_Å": 1.04, "bonded": "N to 1 Si"}}, "at_the_top": {"bonds_to_the_slab_Å": {"N15–Si(s)": [2.12], "H39–Si(s)": [1.71]}, "own_bonds_Å": {"Ti1–N6": 2.07, "C2–N6": 1.48, "N6–C7": 1.48, "Ti1–N15": 2.21, "C11–N15": 1.49, "N15–C16": 1.49, "Ti1–N24": 1.94, "C20–N24": 1.45, "N24–C25": 1.45, "Ti1–C29": 2.38, "Ti1–C31": 2.43, "C29–C31": 1.42, "Ti1–C33": 2.43, "C31–C33": 1.41, "Ti1–C35": 2.38, "C33–C35": 1.42, "Ti1–C37": 2.37, "C29–C37": 1.42, "C35–C37": 1.42}, "bader_charge_e": -0.09, "bader_charges_e": {"Ti1": 1.85, "C2": 0.31, "N6": -1.04, "C7": 0.28, "C11": 0.27, "N15": -1.23, "C16": 0.26, "C20": 0.33, "N24": -1.07, "C25": 0.34, "C29": -0.15, "C31": -0.14, "C33": -0.14, "C35": -0.14, "C37": -0.12}, "work_function_eV": {"clean": 4.95, "with_it": 3.48}, "largest_move_of_a_slab_atom_Å": 0.19, "wavenumbers_cm-1": "1045i 42 46 63 81 92 105 113 126 138 143 154 161 168 177 191 201 215 224 230 238 246 250 254 281 298 301 307 331 342 365 387 422 450 459 548 564 588 596 795 810 822 830 834 848 879 895 907 930 946 983 998 1012 1018 1029 1036 1051 1053 1059 1060 1067 1073 1104 1107 1109 1116 1126 1133 1175 1194 1215 1250 1362 1371 1376 1381 1386 1399 1402 1408 1409 1415 1417 1425 1427 1429 1432 1435 1439 1440 1443 1446 1452 1456 2851 2856 2866 2886 2891 2901 2905 2909 2951 2952 2969 2974 3021 3028 3033 3035 3039 3049 3108 3117 3130 3149 3154", "structure_Å": "Ti1 0.00 0.00 3.40; C2 -3.10 -0.59 3.01; H3 -3.31 -0.76 4.08; H4 -3.30 0.46 2.76; H5 -3.79 -1.21 2.42; N6 -1.70 -0.95 2.69; C7 -1.58 -2.42 2.76; H8 -2.00 -2.81 3.69; H9 -0.53 -2.74 2.69; H10 -2.12 -2.88 1.91; C11 3.02 0.52 2.67; H12 2.88 1.57 2.42; H13 3.21 0.41 3.75; H14 3.94 0.17 2.14; N15 1.85 -0.30 2.23; C16 2.22 -1.73 2.42; H17 2.46 -1.95 3.46; H18 3.10 -1.98 1.80; H19 1.40 -2.39 2.09; C20 1.57 -1.11 5.68; H21 1.44 -0.52 6.61; H22 2.39 -0.67 5.10; H23 1.88 -2.13 5.98; N24 0.34 -1.17 4.91; C25 -0.73 -1.64 5.78; H26 -0.78 -1.05 6.72; H27 -1.71 -1.57 5.29; H28 -0.57 -2.69 6.07; C29 0.83 2.05 4.30; H30 1.88 2.13 4.55; C31 0.23 2.40 3.07; H32 0.73 2.81 2.19; C33 -1.16 2.12 3.16; H34 -1.90 2.30 2.39; C35 -1.41 1.59 4.46; H36 -2.38 1.28 4.85; C37 -0.19 1.56 5.17; H38 -0.05 1.22 6.19; H39 -1.96 -0.89 1.23; Si(s) 1.97 0.06 0.15; Si(s) -2.65 -0.99 -0.33"}}, "notes": ["Ti(N(CH3)2)3(Cp)* is taken as it lands from the gas, with no full bond from its Ti to the slab. A form with one may be much lower, and may be the one in which it lands on another face.", "Whatever has over nine atoms other than H is in a wider cell than the rest. Each energy is taken against its own cell's clean slab."], "run_times": ["a search for a fragment's poses with the learned potential PET-MAD (164 atoms): 1,575 s on 16 vCPUs (AMD EPYC).", "a search for a step's saddles with the learned potential PET-MAD (165 atoms): 9,019 s on 16 vCPUs (Intel Xeon).", "rev-vdW-DF2 search for a saddle and its ends in our DFT code, with the learned potential PET-MAD choosing the steps (165 atoms): 2,305 s on 16 vCPUs (AMD EPYC).", "rev-vdW-DF2 relaxation of a slab in our DFT code (126 atoms): 64 s on 16 vCPUs (AMD EPYC).", "rev-vdW-DF2 single point on a slab in our DFT code, with a search for lower electronic states, 3 runs (126 to 165 atoms): 69 to 908 s each on 16 vCPUs (AMD EPYC, Intel Xeon).", "r²SCAN+rVV10 single point on a slab in our DFT code, with a search for lower electronic states, 2 runs (126 to 165 atoms): 154 to 386 s each on 16 vCPUs (AMD EPYC, Intel Xeon).", "optB88-vdW single point on a slab in our DFT code, with a search for lower electronic states, 2 runs (126 to 165 atoms): 61 to 82 s each on 16 vCPUs (AMD EPYC).", "RPBE single point on a slab in our DFT code, with a search for lower electronic states, 2 runs (126 to 165 atoms): 65 to 92 s each on 16 vCPUs (AMD EPYC, Intel Xeon).", "searches for saddles and their ends with a learned potential, and not DFT (165 atoms): 42 s on one shared H100.", "a run of our DFT code that needed more memory, 7 runs (165 atoms): 541 to 2,508 s each on 16 vCPUs (AMD EPYC, Intel Xeon).", "rev-vdW-DF2 force constants of an adsorbate by finite differences in our DFT code, 7 runs (165 atoms): 1,204 to 3,795 s each on 32 vCPUs (AMD EPYC, Intel Xeon)."]}